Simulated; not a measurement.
{"formula": "Co7Pt3", "space_group": "C2/m", "property": "relaxed structure and formation energy", "method": {"name": "r²SCAN", "program": "dft", "known_error": "On magnetic metals in our tests, it missed measured formation enthalpies by 0.08 eV per atom and volumes by 2% on average. Its competing phases and elements may have used one too. Put on one zero, their energies agreed within 0.13 meV per atom in nine of ten, but about one magnetic run in fifty ended in another state."}, "notes": ["A learned potential took the relaxation's first steps, and DFT finished it. No distortion of lower symmetry was looked for, except any that an order of spins or orbitals brings, so the crystal may be unstable against one.", "The values with spin–orbit coupling rest on a further run, with no atom moved and the spins started along c. All the others leave it out.", "The hull is built from a list of measured and predicted phases of these elements, in the same method. Most of those were relaxed by a learned potential and then loosely by DFT, which in a few left the potential's cell as it was.", "In our tests the cohesive energies of 22 transition metals missed by 0.4 eV per atom on average, and a compound carries its elements' errors in proportion.", "The states at the Fermi level are averaged over about 0.1 eV.", "A label such as Co1 counts that element's sites, in the structure's order.", "The formation energy is relative to ferromagnetic fcc Co (lower in r²SCAN than its usual form) and fcc Pt.", "Our list of phases has no other structure of this formula, so none was compared.", "r²SCAN puts the magnetic metals Cr, Fe and Co too low in energy beside many of their compounds, so one that has been made can seem unstable, most of all where that element is among its competing phases. In our tests, the formation energies of CoSb, Co₂P, Zr₂Co, HfCo₂, FeGe, FeSi and Cr₃Si lay about 0.1 to 0.2 eV per atom above measured ones, but those of Pt's alloys with Cr or Fe (CrPt₃, FePt, FePt₃ and Fe₃Pt) lay about as far below.", "r²SCAN can give a metal moments that are too large, or that the real one lacks, and can choose the wrong order."], "structure": {"cell": {"a": 13.283, "b": 3.695, "c": 5.198, "beta": 102.73}, "sites": [["Co", "2a", 0, 0, 0], ["Co", "4i", 0.2, 0, 0.5956], ["Co", "4i", 0.4005, 0, 0.6997], ["Co", "4i", 0.4052, 0, 0.1948], ["Pt", "2c", 0, 0, 0.5], ["Pt", "4i", 0.1969, 0, 0.1068]], "relaxed_in": "r²SCAN", "before_relaxation": {"source": "a calculated one from the Alexandria database", "space_group": "C2/m", "cell": {"a": 13.285, "b": 3.698, "c": 5.214, "beta": 101.63}, "sites": [["Co", "2a", 0, 0, 0], ["Co", "4i", 0.2, 0, 0.596], ["Co", "4i", 0.4009, 0, 0.6981], ["Co", "4i", 0.404, 0, 0.1969], ["Pt", "2c", 0, 0, 0.5], ["Pt", "4i", 0.1963, 0, 0.1076]]}}, "values": {"formation_energy_eV_per_atom": -0.081, "energy_above_hull_meV_per_atom": 41, "cohesive_energy_eV_per_atom": 5.09, "band_gap_eV": 0.0, "states_at_fermi_level_per_eV_per_atom": 0.7, "unenhanced_sommerfeld_coefficient_mJ_per_K2_per_mol_of_atoms": 1.64, "density_g_per_cm3": 13.32, "volume_Å3_per_atom": 12.44, "magnetic_order": "ferromagnetic", "kind_of_order_is_decided_in_this_method": true, "net_moment_μB_per_formula_unit": 15.03, "formation_energy_with_spin_orbit_eV_per_atom": -0.075, "band_gap_with_spin_orbit_eV": 0.0, "states_at_fermi_level_with_spin_orbit_per_eV_per_atom": 0.71, "dimensions_of_bonding": 3, "is_polar": false, "nearest_neighbours_Å": {"Co–Co": 2.52, "Co–Pt": 2.53}, "neighbours": {"Co1": "4 Pt (2 at 2.55 and 2 at 2.60 Å) and 8 Co (4 at 2.57 and 4 at 2.59 Å) [cuboctahedron]", "Co2": "5 Pt at 2.53 to 2.67 Å and 7 Co (2 at 2.58, 3 at 2.60 and 2 at 2.69 Å) [cuboctahedron]", "Co3": "8 Co at 2.52 to 2.64 Å and 4 Pt (2 at 2.58 and 2 at 2.62 Å) [cuboctahedron]", "Co4": "7 Co at 2.52 to 2.69 Å and 5 Pt (2 at 2.58, 2 at 2.60 and 1 at 2.70 Å) [cuboctahedron]", "Pt1": "12 Co at 2.58 to 2.62 Å [cuboctahedron]", "Pt2": "10 Co at 2.53 to 2.70 Å and 2 Pt at 2.71 Å [cuboctahedron]"}, "lowest_mixture_of_other_formulas": [{"formula": "Co3Pt", "space_group": "P6_3/mmc", "share_of_atoms": 0.88, "formation_energy_eV_per_atom": -0.117, "structure_is_from": "the Materials Project"}, {"formula": "CoPt2", "space_group": "I4/mmm", "share_of_atoms": 0.12, "formation_energy_eV_per_atom": -0.152, "structure_is_from": "Alexandria"}], "energy_above_that_mixture_meV_per_atom": 41}, "notes_on_the_results": {"notes": ["The relaxed crystal is itself among the listed phases, one from Alexandria."]}, "run_times": {"relaxation_and_ground_state": ["The learned potential PET-OMat, first guess at the structure, which DFT may not use (10 atoms): 7 s on 4 vCPUs (AMD EPYC).", "r²SCAN single point (10 atoms, 80 k-points, spin-polarised): 3 s on one H100 GPU.", "r²SCAN single point (10 atoms, 405 k-points, light settings): 22 s on 4 vCPUs (AMD EPYC).", "r²SCAN single point, 42 runs (spin-polarised): from 16 s (10 atoms, 405 k-points, light settings) to 1.9 min (20 atoms, 240 k-points, light settings) on 16 vCPUs, summing to 33 min.", "r²SCAN relaxation, 4 runs (spin-polarised): from 21 s (10 atoms, 336 k-points, 6 steps) to 4.8 min (40 atoms, 84 k-points, 11 steps) on 16 vCPUs (AMD EPYC), summing to 8.3 min.", "r²SCAN single point, 2 runs (10 atoms, 405 k-points, spin-polarised, light settings): 1.8 to 3.6 min each on 16 vCPUs (Intel Xeon).", "r²SCAN single point with band energies, 2 runs (10 atoms, 768 k-points, bands at 244 k-points, spin-polarised): 65 to 73 s each on 16 vCPUs.", "r²SCAN single point with density of states (10 atoms, 196 k-points, 1,568-point k-mesh for the density of states, spin-polarised): 17 s on 16 vCPUs (AMD EPYC).", "r²SCAN+SOC single point with density of states (10 atoms, 196 k-points, 1,568-point k-mesh for the density of states): 8.1 min on 16 vCPUs (Intel Xeon).", "Together these used 15 vCPU-hours and 3 s of an H100."]}}